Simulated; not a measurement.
{"formula": "Cs2LiRuCl6", "space_group": "P-3m1", "property": "band gap", "method": {"name": "HSE06, without phonons or spin–orbit coupling", "program": "dft", "known_error": "In our one test on a magnet of a 4d or 5d metal HSE06's gap was about 2 eV wider than the measured one, and in 44 magnetic insulators of 3d metals it missed by 0.7 eV on average."}, "notes": ["Whether the gap is direct is judged in the zone of the magnetic cell, which is twice as large as the crystal's primitive cell and folds its bands.", "An atomic sphere holds only a third to three quarters of a 4d or 5d ion's spin.", "The remaining notes are on the crystal's structure and ground state.", "r²SCAN+rVV10 can choose the wrong magnetic order, or give one to a crystal that really has none."], "caution": "The crystal's structure or ground state is in some doubt; see the notes after the results.", "values": {"band_gap_eV": 2.1, "gap_type": "indirect, but nearly direct", "least_direct_gap_eV": 2.12, "sizes_of_the_largest_moments_within_atomic_spheres_μB": {"Ru": 0.77}}, "structure": {"cell": {"a": 7.113, "c": 5.96}, "sites": [["Cs", "2d", "1/3", "2/3", 0.246], ["Li", "1a", 0, 0, 0], ["Ru", "1b", 0, 0, 0.5], ["Cl", "6i", 0.1571, 0.8429, 0.7325]], "relaxed_in": "r²SCAN+rVV10", "starting_structure": "a calculated one, made by putting other elements into a structure from the Materials Project or the Crystallography Open Database and relaxing it with the learned potential PET-OMat"}, "ground_state": {"method": "r²SCAN+rVV10", "program": "dft", "energy_above_hull_meV_per_atom": 0, "band_gap_eV": 0.61, "magnetic_order": "antiferromagnetic", "kind_of_order_is_decided_in_this_method": false}, "notes_on_the_results": {"notes": ["The remaining notes are on the crystal's structure and ground state.", "The magnetic order is undecided, since the lowest states are too close to rank with confidence.", "In its magnetic order, a distortion strains the crystal by up to 0.3% and shifts atoms by up to 0.02 Å, which is averaged out in the structure that is given.", "The ground state leaves out spin–orbit coupling, which is strong on Ru, and can change or remove the moments, and with them the order and any gap."]}, "run_times": {"this_property": ["HSE06 single point with band energies (20 atoms, 18 k-points, bands at 4 k-points, spin-polarised): 2.5 min on 16 vCPUs (Intel Xeon)."]}}